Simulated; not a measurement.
{"formula": "CsDyS2", "space_group": "R-3m", "property": "Seebeck coefficient against doping and temperature", "of": {"carriers": "holes"}, "method": {"name": "Boltzmann equation at a constant relaxation time, on HSE06's bands without spin–orbit coupling, as our own script fitted them to its levels and r²SCAN's", "program": "Our DFT code and BoltzTraP2 26.3.1", "known_error": "In our only tests with gaps over 1 eV in r²SCAN, on three oxides and TiCoSb, whose gaps reach 2.2 eV, it fell short of all 14 measured coefficients, typically by a third. Those tests were with spin–orbit coupling. Our checks add no k-points between the lines that a note describes, so a value can occasionally be off by several times what they show, above all where many bands cross near an edge, as in a supercell."}, "notes": ["Each mass is that of one parabolic band with as many holes and the same conductivity or Seebeck coefficient.", "The values without an axis are for grains of all orientations side by side.", "While one sign of carrier conducts, the coefficient depends on how the relaxation time changes with energy, and not on its length. The second set of values has scattering in proportion to the density of states, which in doped crystals missed measurements by more, nearly always falling short, and sometimes had the wrong sign.", "Doping only moves the Fermi level in the static crystal's bands, which is crude at 10²¹ per cm³. Phonon drag and polarons are left out, and whether the crystal can be so doped or so heated isn't calculated.", "The remaining notes are on the crystal's structure and ground state.", "Dy is calculated as trivalent, with its 4f electrons held in the core, so their moment and levels are left out. Its PAW file is pslibrary's, regenerated with an added f projector that was set by agreement with VASP.", "The gap in r²SCAN+rVV10 is usually too narrow, but the 4f levels that are left out, above all Pr's and Tb's, can really lie inside a wide gap, and make the real one narrower still."], "caution": "Some of these results are doubtful; see the notes after them.", "structure": {"cell": {"a": 4.052, "c": 24.061}, "sites": [["Cs", "3a", 0, 0, 0], ["Dy", "3b", 0, 0, 0.5], ["S", "6c", 0, 0, 0.2276]], "relaxed_in": "r²SCAN+rVV10", "starting_structure": "a calculated one from the Materials Project"}, "values": {"net_doping_per_cm3": [1e+18, 1e+19, 1e+20, 1e+21], "seebeck_coefficient_microvolt_per_K": {"300 K": [569, 372, 187, 71], "600 K": [680, 483, 290, 136], "900 K": [752, 554, 358, 183]}, "seebeck_coefficient_with_scattering_by_density_of_states_microvolt_per_K": {"300 K": [507, 311, 129, 6], "600 K": [602, 404, 212, 57], "900 K": [668, 470, 274, 107]}, "seebeck_coefficient_by_axis_microvolt_per_K": {"a": {"300 K": [570, 373, 187, 62], "600 K": [675, 477, 284, 127], "900 K": [745, 547, 352, 177]}, "c": {"300 K": [552, 356, 178, 158], "600 K": [745, 547, 360, 202], "900 K": [810, 612, 416, 222]}}, "conductivity_over_relaxation_time_1e18_per_ohm_m_s": {"300 K": [0.032, 0.32, 3.1, 21], "600 K": [0.025, 0.25, 2.5, 20], "900 K": [0.021, 0.21, 2.1, 18]}, "conductivity_over_relaxation_time_by_axis_1e18_per_ohm_m_s": {"a": {"300 K": [0.045, 0.45, 4.3, 29], "600 K": [0.035, 0.35, 3.4, 26], "900 K": [0.028, 0.28, 2.8, 24]}, "c": {"300 K": [0.0061, 0.061, 0.53, 5.6], "600 K": [0.0058, 0.058, 0.58, 6.9], "900 K": [0.0065, 0.065, 0.66, 7.1]}}, "fermi_level_below_the_valence_band_top_eV": {"300 K": [-0.11, -0.05, 0.03, 0.16], "600 K": [-0.28, -0.16, -0.03, 0.13], "900 K": [-0.48, -0.3, -0.12, 0.09]}, "conductivity_mass_in_electron_masses": {"300 K": [0.87, 0.88, 0.92, 1.3], "600 K": [1.1, 1.1, 1.1, 1.4], "900 K": [1.3, 1.4, 1.4, 1.6]}, "seebeck_mass_in_electron_masses": {"300 K": [1.8, 1.8, 1.8, 2.4], "600 K": [2.1, 2.1, 2.2, 2.7], "900 K": [2.5, 2.5, 2.5, 2.8]}, "highest_power_factor_over_relaxation_time_1e10_W_per_m_K2_s": {"300 K": 11, "600 K": 37, "900 K": 61}, "doping_at_that_power_factor_per_cm3": {"300 K": 2e+20, "600 K": 1e+21, "900 K": 1e+21}, "seebeck_coefficient_at_that_power_factor_microvolt_per_K": {"300 K": 142, "600 K": 136, "900 K": 183}, "gap_of_these_bands_eV": 2.99}, "ground_state": {"method": "r²SCAN+rVV10", "program": "our DFT code", "energy_above_hull_meV_per_atom": 0, "magnetic_order_without_4f_moments": "none"}, "notes_on_the_results": {"notes": ["The bands are r²SCAN's, corrected by a fit to HSE06's own levels at 56 k-points. Near the edges the fit misses a point that is left out of it by about 1 meV, on average.", "The bands have a gap of 2.99 eV, against a gap of 2.45 eV in r²SCAN. The 4f electrons of Dy are held in the core. That leaves out their moments, which would scatter the carriers, and their levels, which may lie in the gap and trap them.", "Within 0.3 eV of their top, the valence bands have maxima at Γ (one valley, shared by 2 bands) and at Γ (one valley, 0.14 eV lower).", "These bands leave out spin–orbit coupling, which our DFT code can't give with the PAW files that we made to hold 4f in the core. It would change the coefficient wherever it splits or moves a band's edge, and may well split the holes', which several bands share. In VASP's r²SCAN, the bands have a gap of 2.41 eV with it, and a gap of 2.47 eV without.", "The sums count the calculated bands' states within 1.2 eV of the band edges, with BoltzTraP2's limit on the Fermi function's argument (fd._FD_XMAX) set to 60. For the second set, our script finds the mean squared velocity at each energy in bins of 0.005 meV, on up to eight randomly shifted k-meshes.", "BoltzTraP2 interpolated the bands from 1,266 k-points that symmetry leaves distinct, and misses further points near the edges by about 1 meV. The crystal's lattice planes lie up to 8.0 Å apart, so each k-point near a band edge was put on a line of 16 across the zone, at right angles to those planes. As a check, the sums were repeated with lines of half as many, and with a Fourier series that is smoother from one line to the next, each time with other random shifts. That changes the given tables of Seebeck coefficients and conductivities by 5% or less, with a coefficient's size taken as at least 86 μV/K and at most 500.", "The highest power factor is sought among the dopings of 10¹⁷ to 10²¹ per cm³ that give the coefficient the carriers' own sign, and leave the Fermi level within 0.5 eV of the gap. At 600 and 900 K it is still rising at one of those limits."]}, "run_times": {"this_property": ["Our DFT code, r²SCAN single point, 2 runs (4 atoms): 4 s (100 k-points) and 5 s (392 k-points) on 4 vCPUs (AMD EPYC).", "Our DFT code, r²SCAN single point with band energies, 6 runs (4 atoms, 100 k-points): from 6 s (bands at 8 k-points) to 11 s (bands at 141 k-points) on 4 vCPUs (AMD EPYC), summing to 49 s.", "Gaussian-process model of a hybrid's correction to the bands, 3 runs: 1 to 2 s each on 4 vCPUs (Intel Xeon), summing to 4 s.", "Our DFT code, HSE06 single point with band energies, 2 runs (4 atoms, 49 k-points, light settings): 70 s (bands at 28 k-points) and 83 s (bands at 20 k-points) on 16 vCPUs (AMD EPYC).", "Our DFT code, r²SCAN single point with band energies, 5 runs (4 atoms, 100 k-points, bands at 201 k-points): 9 to 12 s each on 16 vCPUs (Intel Xeon), summing to 53 s.", "BoltzTraP2, band interpolation and Boltzmann transport, 3 runs (4 atoms, 4 bands): from 15 s (642 irreducible k-points) to 24 s (1,266 irreducible k-points) on 4 vCPUs (AMD EPYC), summing to 56 s.", "BoltzTraP2, band interpolation and search for valleys (4 atoms, 4 bands, 267 irreducible k-points): 7 s on 4 vCPUs (AMD EPYC).", "Together these used 63 vCPU-minutes."]}}